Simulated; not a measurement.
{"fragment": "Al(CH3)Cl2", "formula": "AlCH3Cl2", "face": "Rh(111)", "about": "Part of a network of reactions for the thermal atomic layer deposition of Rh on itself. The slab was cut from the crystal at rev-vdW-DF2's lattice (a = 3.811 Å), and is 6.6 Å thick, with its lowest 50% of atoms held. In rev-vdW-DF2's tests of this slab with Cl, CO and an adatom, a finer k-mesh than the energies' moved an energy of adsorption by up to 0.01 eV (0.6%), a wider cell (where the site was the same) by 0.04 eV (2.1%), and more held layers by 0.06 eV (3.0%), where the percentages are of those energies' mean size. The clean slab has no moment in rev-vdW-DF2, but r²SCAN+rVV10 has a magnetic state that is 3 meV an atom lower, which isn't used.", "method": "Plane-wave PAW DFT. rev-vdW-DF2 made the structures and vibrations, from starts that learned potentials proposed, and r²SCAN+rVV10, optB88-vdW and RPBE are single points on those structures. optB88-vdW is close kin to rev-vdW-DF2, so their agreement shows little, and RPBE has no dispersion, so it binds large fragments too weakly. A star marks what is adsorbed. Each fragment is alone in its cell on a clean face, where a film that grows is crowded and rough. Energies are electronic, with no zero-point energy unless they say so. The slab is Rh64, with its lowest 32 atoms held, in a cell of 1.01 nm² by 25 Å, with a dipole correction. Its k-mesh is 2×2 shifted for structures and 3×3 shifted for energies, which are extrapolated from a Gaussian smearing of 0.2 eV. Each energy had a search for lower electronic states. rev-vdW-DF2's also tested for a magnet, and the other methods have spin only where it found one. Free molecules and solids were relaxed in rev-vdW-DF2 too, in cells and meshes of their own, and each method has one cutoff for them and the slab. Atoms count as bonded within 1.22 times the sum of their covalent radii plus 0.1 Å, and hollows of different stacking aren't told apart. Wavenumbers are with the slab held still, so by the reduced mass the stretch of a bond to one of its atoms is too low, by up to about half where that atom is much the lighter.", "search": "The learned potential PET-MAD relaxed 112 starts, which were made by docking it at random sites. It then tried 64 changes to the lowest. Another learned potential relaxed 144 more starts. DFT relaxed 5 of the proposed structures.", "known_errors": ["Against 9 binding energies of H, O and small molecules on Ru, Rh and Ir, derived from measurements, the mean absolute error was 0.33 eV (29% of the mean size) in rev-vdW-DF2, 0.49 (43%) in r²SCAN+rVV10, 0.33 (29%) in optB88-vdW and 0.29 (25%) in RPBE. In rev-vdW-DF2, all of them were too strong. RPBE's error is mostly that of NH₃ and two alkanes, which it binds too weakly or not at all. In rev-vdW-DF2, 7 differences between them of over 0.2 eV (0.61 on average) were 25% off, and 100% had the right sign. So rev-vdW-DF2 missed our pass mark (0.2 eV and 25%, with differences under 50% off and 85% right in sign). Trends between faces are barely tested. No measured case had a halogen, a precursor or a large ligand, or was on Mo or a compound.", "In all 26 whole reactions that were checked against tabulated enthalpies (of metal halides, carbonyls and RuO₄), all four methods put the way from the gaseous precursor to the film too far uphill, by a mean 1.6 to 1.9 eV a molecule (47% to 57% of the mean size). Their spread doesn't show this error, and how it's shared among the steps is unknown.", "A random 75 early fragments were searched again, about three times as hard and from another seed. In rev-vdW-DF2 that found a state over 0.1 eV lower (3% of a mean formation energy) in 6 of them, by at most 0.8 eV. The larger ones among them had had about 50 to 65 starts on PET-MAD, where later ones have 112."], "first_starts_that_became_something_else_on_PET-MAD": {"Al(CH3)Cl* + Cl*": 4, "AlCl2* + CH3*": 3}, "adsorption_energy_eV": {"reaction": "Al(CH3)Cl2(g) → Al(CH3)Cl2*", "rev-vdW-DF2": -2.06, "r²SCAN+rVV10": -2.44, "optB88-vdW": -2.06, "RPBE": -0.84, "range": "1.60 eV, 86% of their mean size (0.38 eV without RPBE)", "signs": "agree"}, "formation_energy_eV": {"reaction": "Al(solid) + CH4(g) + 2 HCl(g) → Al(CH3)Cl2* + 1.5 H2(g)", "rev-vdW-DF2": -3.59, "r²SCAN+rVV10": -3.99, "optB88-vdW": -3.84, "RPBE": -2.26, "range": "1.73 eV, 51% of their mean size (0.40 eV without RPBE)", "signs": "agree"}, "desorption": {"about": "Whole, by detailed balance with an ideal gas, assuming that every collision sticks with no barrier, on 15 sites a nm². It may react sooner. The adsorbate's atoms vibrate harmonically on a rigid slab, with imaginary modes and those under 50 cm⁻¹ raised to that, which understates the entropy of what is loosely bound.", "°C": [200, 300, 400], "rev-vdW-DF2_zero_point_change_on_adsorbing_eV": 0.01, "free_energy_of_adsorption_at_10_Pa_eV": {"rev-vdW-DF2": [-0.75, -0.49, -0.24], "r²SCAN+rVV10": [-1.14, -0.88, -0.62], "optB88-vdW": [-0.76, -0.5, -0.24], "RPBE": [0.46, 0.72, 0.98]}, "log10_rate_constant_per_s": {"rev-vdW-DF2": [-4.1, -0.5, 2.0], "r²SCAN+rVV10": [-8.2, -3.9, -0.8], "optB88-vdW": [-4.2, -0.5, 2.0], "RPBE": [8.8, 10.2, 11.1], "range": [17.0, 14.1, 11.9], "range_without_RPBE": [4.1, 3.4, 2.8]}}, "in_rev-vdW-DF2": {"bonded": "Al to 3 Rh; Cl to 1 Rh (×2)", "bonds_to_the_slab_Å": {"Al1–Rh(s)": [2.47, 2.9, 2.91], "Cl6–Rh(s)": [2.44], "Cl7–Rh(s)": [2.44]}, "own_bonds_Å": {"Al1–C2": 1.96, "C2–H3": 1.1, "C2–H4": 1.1, "C2–H5": 1.1, "Al1–Cl6": 2.28, "Al1–Cl7": 2.28}, "bader_charge_e": 0.24, "bader_charges_e": {"Al1": 2.19, "C2": -0.69, "H3": 0.01, "H4": 0.01, "H5": 0.01, "Cl6": -0.64, "Cl7": -0.65}, "work_function_eV": {"clean": 5.43, "with_it": 5.34}, "d_band_centre_of_the_bonded_atoms_when_clean_eV": -1.77, "largest_move_of_a_slab_atom_Å": 0.1, "wavenumbers_cm-1": "30 39 44 94 114 120 126 183 192 236 318 332 617 651 664 1155 1388 1397 2934 3018 3025", "poses_and_their_eV_above_it_on_the_structures_mesh": [["Al to 3 Rh; Cl to 1 Rh (×2)", 0.0], ["Al to 3 Rh; C to 1 Rh; Cl to 1 Rh", 0.05], ["Al to 1 Rh; Cl to 1 Rh (×2)", 0.13]], "structure_Å": "Al1 0.00 0.00 2.26; C2 0.00 1.30 3.72; H3 -0.89 1.94 3.67; H4 0.00 0.77 4.69; H5 0.89 1.94 3.67; Cl6 -1.74 -1.46 2.50; Cl7 1.72 -1.48 2.50; Rh(s) 1.40 -1.36 0.09; Rh(s) 0.01 1.03 0.01; Rh(s) -1.37 -1.35 0.09"}, "run_times": ["a search for a fragment's poses with the learned potential PET-MAD (71 atoms): 505 s on 16 vCPUs (AMD EPYC).", "relaxations with a learned potential, and not DFT (71 atoms): 22 s on one shared H100.", "rev-vdW-DF2 relaxation of a slab, 6 runs (64 to 71 atoms): 27 to 423 s each on 16 vCPUs (AMD EPYC, Intel Xeon).", "rev-vdW-DF2 single point on a slab, with a search for lower electronic states, 4 runs (64 to 71 atoms): 18 to 470 s each on 16 vCPUs (AMD EPYC, Intel Xeon).", "r²SCAN+rVV10 single point on a slab, with a search for lower electronic states, 2 runs (64 to 71 atoms): 101 to 363 s each on 16 vCPUs (AMD EPYC, Intel Xeon).", "optB88-vdW single point on a slab, with a search for lower electronic states, 2 runs (64 to 71 atoms): 40 to 61 s each on 16 vCPUs (AMD EPYC).", "RPBE single point on a slab, with a search for lower electronic states, 2 runs (64 to 71 atoms): 29 to 88 s each on 16 vCPUs (AMD EPYC).", "rev-vdW-DF2 force constants of an adsorbate by finite differences in the DFT code, 2 runs (71 atoms): 242 to 365 s each on 16 vCPUs (AMD EPYC)."]}